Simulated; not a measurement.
{"formula": "La6Ge2PS3", "space_group": "C2/m", "property": "vacancy", "of": {"defect": "P vacancy", "charge": 0}, "method": {"name": "r²SCAN+rVV10 supercell, relaxed in a fixed cell", "program": "dft", "known_error": "In 25 pure metals the vacancy's energy was 0.3 eV from the measured one on average and up to 1.1 eV off; no alloy or metallic compound was checked, and of magnetic compounds only two oxides, whose O vacancies were 0.3 and 0.9 eV too high."}, "notes": ["It is in a supercell of 48 atoms that repeats every 11.3 Å.", "Its cell was run without spin, so no moment was looked for.", "In the compound the chemical potential of P is at most its element's, and wherever it is lower, the vacancy costs less by as much."], "structure": {"cell": {"a": 18.607, "b": 4.292, "c": 8.521, "beta": 102.71}, "sites": [["La", "4i", 0.1654, 0, 0.0826], ["La", "4i", 0.1665, 0, 0.5828], ["La", "4i", 0.4993, 0, 0.754], ["Ge", "4i", 0.3345, 0, 0.6694], ["P", "2a", 0, 0, 0], ["S", "2c", 0, 0, 0.5], ["S", "4i", 0.3341, 0, 0.1664]], "relaxed_in": "r²SCAN+rVV10", "starting_structure": "a calculated one from the Alexandria database"}, "values": {"formation_energy_with_its_atom_put_in_its_element_eV": 4.29, "the_same_with_no_atom_moved_eV": 4.4, "element_as": "black P (space group Cmce; measured enthalpies usually start from red P or else from white P, which lies higher)", "change_of_net_moment_muB": null}, "ground_state": {"method": "r²SCAN+rVV10", "program": "dft", "energy_above_hull_meV_per_atom": 17, "magnetic_order": "none"}, "notes_on_the_results": {"notes": ["Relaxing moves the nearest atoms: 6 La by 0.07 Å outwards.", "A learned potential (PET-OMat) gave DFT its first guess, and found no other low minimum by pushing the atoms around this vacancy."]}, "run_times": {"this_property": ["The learned potential PET-OMat, relaxations of a supercell with a vacancy (47 atoms, 1 defect position): 27 s on 16 vCPUs (AMD EPYC).", "r²SCAN+rVV10 relaxation in a fixed cell, 2 runs (18 k-points): 23 s (48 atoms, 4 steps) and 77 s (47 atoms, 5 steps) on 16 vCPUs.", "r²SCAN+rVV10 single point, 3 runs: from 41 s (47 atoms, 18 k-points) to 1.8 min (47 atoms, 120 k-points) on 16 vCPUs, summing to 3.2 min.", "r²SCAN+rVV10 single point (12 atoms, 72 k-points): 40 s on 4 vCPUs (Intel Xeon).", "Together these used 87 vCPU-minutes.", "Its runs, timed or not, include those on the perfect crystal, but not any shared ones behind its element's energy."]}}